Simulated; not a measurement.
{"formula": "Al2TeO6", "space_group": "P4_2/mnm", "property": "electric field gradients and quadrupole couplings", "method": {"name": "r²SCAN", "program": "dft", "known_error": "In our tests on 74 crystals, 83 quadrupole couplings of various elements lay typically 10% from the measured ones, and within 25% four times in five, though small ones can be far off."}, "notes": ["The gradients are for atoms at rest. Vzz is the tensor's principal value of largest size. A coupling is the size of eQVzz/h, for the isotope's tabulated quadrupole moment Q (Stone, IAEA, INDC(NDS)-0833, 2021). A site's number counts its element's sites in the structure's order.", "Spin–orbit coupling is left out, which can move the gradients at and beside Te. In our tests it moved some heavy elements' by next to nothing, and Bi's in Bi₂Se₃ by over half.", "The remaining notes are on the crystal's structure and ground state.", "The gap in r²SCAN is typically 20 to 30% too narrow, by our tests."], "caution": "Some of these results are doubtful; see the notes after them.", "structure": {"cell": {"a": 4.455, "c": 8.724}, "sites": [["Al", "4e", 0, 0, 0.335], ["Te", "2a", 0, 0, 0], ["O", "4f", 0.3066, 0.3066, 0], ["O", "8j", 0.3038, 0.3038, 0.332]], "relaxed_in": "r²SCAN", "starting_structure": "a guess, made by putting other elements into another crystal's structure, and relaxing or resizing it with learned potentials"}, "values": {"sites": {"Al": {"Vzz_1e21_V_per_m2": -0.69, "asymmetry": 0.14, "Vzz_axis": "along c", "isotope": "27Al", "quadrupole_coupling_size_MHz": 2.43, "highest_NQR_line_MHz": 0.727}, "Te": {"Vzz_1e21_V_per_m2": 4.28, "asymmetry": 0.74}, "O1": {"Vzz_1e21_V_per_m2": 11.3, "asymmetry": 0.74, "isotope": "17O", "quadrupole_coupling_size_MHz": 6.97, "highest_NQR_line_MHz": 1.92}, "O2": {"Vzz_1e21_V_per_m2": 11.6, "asymmetry": 0.85, "isotope": "17O", "quadrupole_coupling_size_MHz": 7.15, "highest_NQR_line_MHz": 1.94}}}, "ground_state": {"method": "r²SCAN", "program": "dft", "energy_above_hull_meV_per_atom": 0, "magnetic_order": "none"}, "notes_on_the_results": {"notes": ["By Löwdin's projections, Al's p orbital along the axis of Vzz holds 0.42 electrons, and the two across it 0.42 each on average. These counts move charge from anions to cations, so they compare only between sites with like neighbours, and to about 0.03 electron. In our tests an imbalance of under 0.2 electron followed the gradient poorly.", "Where the asymmetry is near 1, Vzz's sign and axis say little."]}, "run_times": {"this_property": ["r²SCAN single point with electric field gradients (18 atoms, 216 k-points): 8 s on 4 vCPUs (AMD EPYC).", "r²SCAN single point (18 atoms, 216 k-points): 11 s on 4 vCPUs (AMD EPYC).", "Together these used 76 vCPU-seconds."]}}